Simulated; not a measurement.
{"formula": "Co3Pt4Cu", "space_group": "P4/mmm", "property": "relaxed structure and formation energy", "method": {"name": "r²SCAN", "program": "our DFT code", "known_error": "On magnetic metals in our tests, it missed measured formation enthalpies by 0.08 eV per atom and volumes by 2% on average. Its competing phases and elements may have used any of our builds. Put on one zero, their energies agreed within 0.13 meV per atom in nine of ten, but about one magnetic run in fifty ended in another state."}, "notes": ["A learned potential took the relaxation's first steps, and DFT finished it. No distortion of lower symmetry was looked for, except any that an order of spins or orbitals brings, so the crystal may be unstable against one.", "The values with spin–orbit coupling rest on a further run, with no atom moved and the spins started along c. All the others leave it out. In our tests on six compounds, our DFT code and VASP differed by 0.01 eV per atom on average in the coupling's effect on the formation energy.", "The hull is built from a list of measured and predicted phases of these elements, in the same method. Most of those were relaxed by a learned potential and then loosely by DFT, which in a few left the potential's cell as it was.", "In our tests the cohesive energies of 22 transition metals missed by 0.4 eV per atom on average, and a compound carries its elements' errors in proportion.", "The states at the Fermi level are averaged over about 0.1 eV.", "A label such as Co1 counts that element's sites, in the structure's order.", "The formation energy is relative to ferromagnetic fcc Co (lower in r²SCAN than its usual form), fcc Pt and fcc Cu.", "Our list of phases has no other structure of this formula, so none was compared.", "r²SCAN puts the magnetic metals Cr, Fe and Co too low in energy beside many of their compounds, so one that has been made can seem unstable, most of all where that element is among its competing phases. In our tests, the formation energies of CoSb, Co₂P, Zr₂Co, HfCo₂, FeGe, FeSi and Cr₃Si lay about 0.1 to 0.2 eV per atom above measured ones, but those of Pt's alloys with Cr or Fe (CrPt₃, FePt, FePt₃ and Fe₃Pt) lay about as far below.", "r²SCAN can give a metal moments that are too large, or that the real one lacks, and can choose the wrong order."], "structure": {"cell": {"a": 2.697, "c": 14.703}, "sites": [["Co", "1a", 0, 0, 0], ["Co", "2g", 0, 0, 0.252], ["Pt", "2h", 0.5, 0.5, 0.1252], ["Pt", "2h", 0.5, 0.5, 0.3738], ["Cu", "1b", 0, 0, 0.5]], "relaxed_in": "r²SCAN", "before_relaxation": {"source": "a calculated one, made by putting other elements into a structure from the Materials Project or the Crystallography Open Database and relaxing it with the learned potential PET-OMat", "space_group": "P4/mmm", "cell": {"a": 2.707, "c": 14.798}, "sites": [["Co", "1a", 0, 0, 0], ["Co", "2g", 0, 0, 0.2503], ["Pt", "2h", 0.5, 0.5, 0.1245], ["Pt", "2h", 0.5, 0.5, 0.3717], ["Cu", "1b", 0, 0, 0.5]]}}, "values": {"formation_energy_eV_per_atom": -0.154, "energy_above_hull_meV_per_atom": 0, "cohesive_energy_eV_per_atom": 5.25, "band_gap_eV": 0.0, "states_at_fermi_level_per_eV_per_atom": 0.65, "unenhanced_sommerfeld_coefficient_mJ_per_K2_per_mol_of_atoms": 1.54, "density_g_per_cm3": 15.84, "volume_Å3_per_atom": 13.37, "magnetic_order": "ferromagnetic", "kind_of_order_is_decided_in_this_method": true, "net_moment_μB_per_formula_unit": 7.62, "formation_energy_with_spin_orbit_eV_per_atom": -0.142, "band_gap_with_spin_orbit_eV": 0.0, "states_at_fermi_level_with_spin_orbit_per_eV_per_atom": 0.65, "dimensions_of_bonding": 3, "is_polar": false, "nearest_neighbours_Å": {"Co–Pt": 2.62, "Pt–Cu": 2.66}, "neighbours": {"Co1": "8 Pt at 2.65 Å and 4 Co at 2.70 Å [cuboctahedron]", "Co2": "8 Pt (4 at 2.62 and 4 at 2.67 Å) and 4 Co at 2.70 Å [cuboctahedron]", "Pt1": "8 Co (4 at 2.65 and 4 at 2.67 Å) and 4 Pt at 2.70 Å [cuboctahedron]", "Pt2": "4 Co at 2.62 Å, 4 Cu at 2.66 Å and 4 Pt at 2.70 Å [cuboctahedron]", "Cu": "8 Pt at 2.66 Å and 4 Cu at 2.70 Å [cuboctahedron]"}, "shortest_distances_of_other_pairs_Å": {"Co–Cu": 3.65}, "lowest_mixture_of_other_formulas": [{"formula": "CoPt2Cu", "space_group": "P4/mmm", "share_of_atoms": 0.5, "formation_energy_eV_per_atom": -0.17, "structure_is_from": "Alexandria"}, {"formula": "CoPt2", "space_group": "I4/mmm", "share_of_atoms": 0.3, "formation_energy_eV_per_atom": -0.152, "structure_is_from": "Alexandria"}, {"formula": "Co3Pt", "space_group": "P6_3/mmc", "share_of_atoms": 0.2, "formation_energy_eV_per_atom": -0.117, "structure_is_from": "the Materials Project"}], "energy_above_that_mixture_meV_per_atom": 0}, "run_times": {"relaxation_and_ground_state": ["Our DFT code, r²SCAN single point, 21 runs: from 11 s (8 atoms, 392 k-points, spin-polarised, light settings) to 5.3 min (32 atoms, 128 k-points, spin-polarised, light settings) on 4 vCPUs, summing to 24 min.", "Our DFT code, r²SCAN single point (16 atoms, 200 k-points, spin-polarised, light settings): 37 s on 16 vCPUs (Intel Xeon Platinum 8124M).", "Our DFT code, r²SCAN relaxation, 4 runs (spin-polarised): from 42 s (8 atoms, 392 k-points, 5 steps) to 4.8 min (16 atoms, 400 k-points, 5 steps) on 4 vCPUs (Intel Xeon), summing to 8.7 min.", "Our DFT code, r²SCAN relaxation (16 atoms, 400 k-points, spin-polarised, 4 steps): 39 s on 16 vCPUs (AMD EPYC).", "Our DFT code, r²SCAN single point with band energies (8 atoms, 800 k-points, bands at 213 k-points, spin-polarised): 75 s on 4 vCPUs (Intel Xeon).", "Our DFT code, r²SCAN single point with density of states (8 atoms, 162 k-points, 1,296-point k-mesh for the density of states, spin-polarised): 39 s on 4 vCPUs (Intel Xeon 6975P-C).", "Our DFT code, r²SCAN+SOC single point with density of states (8 atoms, 162 k-points, 1,296-point k-mesh for the density of states): 2.2 min on 4 vCPUs (Intel Xeon 6975P-C).", "Together these used 2.8 vCPU-hours."]}}